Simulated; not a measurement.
{"formula": "Cu2ZnGeTeS3", "space_group": "Cm", "property": "surface energy and band edges", "of": {"face": "(0 1 0)", "terminations": ["Cu, with S at 0.16 Å beneath it as cut", "ZnGeTeS, with Cu at 1.68 Å beneath it as cut"]}, "method": {"name": "r²SCAN on a slab, with HSE06 for the band edges that are marked so", "program": "dft", "known_error": "In our tests on ten faces, ionisation energies were on average 0.4 eV off in HSE06 and 0.8 in r²SCAN, and up to 1.1 and 1.7 too low (MgO), and seven faces' affinities 0.3 and 0.4 eV off on average, and up to 0.9 and 1.2; the surface energy is untested."}, "notes": ["The band edges given are the crystal's own.", "Broken Ge–S bonds may be left dangling, and a face that rebonds can have a far lower energy and other band edges.", "The surface stress is rough: in our test on one face of a metal, it went from 0.8 to 1.9 N/m with the mesh and the thickness.", "The cut breaks 2.3 Cu–S (2.29 Å), 2.3 Cu–Te (2.56 Å), 2.3 Ge–S (2.30 Å) and 2.3 Zn–S (2.39 Å) bonds per nm², for the two new faces together.", "The slab's two sides differ, so its energy and stress are their means, and any pair of numbers is in the order of the terminations.", "The slab is bare and stoichiometric. A learned potential (PET-OMat) chose its cut and starting positions, from which r²SCAN relaxed it, with its middle held. A reconstruction may have been missed.", "The values leave out spin–orbit coupling.", "The remaining notes are on the crystal's structure and ground state.", "r²SCAN puts Cu's and Ag's filled d levels too high, so such a compound's gap is typically 0.6 to 1.1 eV too narrow, and can close."], "caution": "Some of these results are doubtful; see the notes after them.", "structure": {"cell": {"a": 7.785, "b": 7.657, "c": 6.694, "beta": 124.89}, "sites": [["Cu", "4b", 0, 0.2198, 0], ["Zn", "2a", 0.4911, 0, 0.457], ["Ge", "2a", 0.9678, 0, 0.4671], ["Te", "2a", 0.3682, 0, 0.7469], ["S", "2a", 0.8589, 0, 0.7168], ["S", "4b", 0.3564, 0.2598, 0.2177]], "relaxed_in": "r²SCAN", "starting_structure": "a calculated one from the Open Quantum Materials Database", "slab": {"atoms": 40, "thickness_A": 19.1, "surface_cell": {"a": 6.69, "b": 6.77, "gamma": 109.3}}}, "values": {"mean_surface_energy_J_per_m2": 0.47, "ionisation_energy_eV": [5.5, 5.39], "electron_affinity_eV": [5.06, 4.95], "ionisation_energy_hse06_eV": [5.95, 5.71], "electron_affinity_hse06_eV": [4.82, 4.58], "work_function_eV": [5.54, 5.43], "mean_tensile_surface_stress_averaged_over_directions_N_per_m": 0.3, "outer_atoms_move_out_from_slab_middle_A": [{"Cu": -0.51}, {"Ge": 0.17, "Te": 0.31, "Zn": -0.51, "S": 0.03}]}, "ground_state": {"method": "r²SCAN", "program": "dft", "energy_above_hull_meV_per_atom": 52, "magnetic_order": "none"}, "notes_on_the_results": {"notes": ["The slab has no gap, because its faces have states of their own or charge passes between them. Moments or a larger reconstruction could open a gap and lower the energy.", "HSE06 was run on a mesh that is coarse for a slab with no gap, so its band edges are less sure.", "Another cut of this face gives 0.49 J/m²."]}, "run_times": {"this_property": ["The learned potential PET-OMat, first guess at the structure, which DFT may not use (8 atoms): 10 s on 4 vCPUs (Intel Xeon).", "The learned potential PET-OMat, screening and relaxations of candidate slabs, 4 runs (at most 128 atoms): from 37 s (1 face) to 3.5 min (13 faces) on 16 vCPUs, summing to 5.8 min.", "r²SCAN single point, 23 runs: from 12 s (16 atoms, 105 k-points) to 5.1 min (80 atoms, 54 k-points, cell with vacuum) on 16 vCPUs, summing to 36 min.", "r²SCAN single point, 5 runs: from 21 s (8 atoms, 225 k-points) to 37 s (24 atoms, 9 k-points, cell with vacuum) on 4 vCPUs (Intel Xeon), summing to 2.7 min.", "r²SCAN single point, 3 runs (8 atoms): from 21 s (252 k-points) to 1.7 min (1,377 k-points) on 4 vCPUs, summing to 2.4 min.", "r²SCAN relaxation in a fixed cell, 13 runs (cell with vacuum): from 26 s (24 atoms, 16 k-points, 5 steps) to 4.2 min (80 atoms, 12 k-points, 7 steps) on 16 vCPUs, summing to 14 min.", "HSE06 single point with band energies (8 atoms, 100 k-points, bands at 3 k-points): 35 s on 16 vCPUs (AMD EPYC).", "r²SCAN single point with band energies, 2 runs (8 atoms, bands at 1 k-point): 13 s (100 k-points) and 17 s (128 k-points) on 4 vCPUs (Intel Xeon).", "r²SCAN single point with band energies, 2 runs (cell with vacuum): 49 s (40 atoms, 25 k-points, bands at 20 k-points) and 4.2 min (80 atoms, 15 k-points, bands at 17 k-points) on 16 vCPUs.", "HSE06 single point, 5 runs (cell with vacuum): from 52 s (24 atoms, 9 k-points) to 2.2 min (48 atoms, 6 k-points) on 16 vCPUs, summing to 7.3 min.", "Together these used 19 vCPU-hours.", "These runs were for 6 cuts of its faces together."]}}